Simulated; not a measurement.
{"formula": "CrCoRh4Ga2", "space_group": "P4/mmm", "property": "magnetic moments under pressure", "method": {"name": "r²SCAN, from cells of slightly less and more volume with the shape and atoms relaxed, at 0 K", "program": "dft", "known_error": "In our tests of r²SCAN on three strongly magnetic metals, the net moment's fall with pressure was within 12% of the measured one in two of them, but three times too small in YFe₂, and in 29 crystals whose d ln m/d ln V was 1 or more, another meta-GGA found no magnetic order in half, and typically differed by a factor of two in the rest."}, "notes": ["The remaining notes are on the crystal's structure and ground state.", "r²SCAN puts the magnetic metals Cr, Fe and Co too low in energy beside many of their compounds, so one that has been made can seem unstable, most of all where that element is among its competing phases.", "r²SCAN can give a metal moments that are too large, or that the real one lacks, and can choose the wrong order."], "values": {"log_moment_slope_with_log_volume": 0.52, "hydrostatic_bulk_modulus_GPa": 214}, "structure": {"cell": {"a": 4.212, "c": 5.997}, "sites": [["Cr", "1a", 0, 0, 0], ["Co", "1d", 0.5, 0.5, 0.5], ["Rh", "4i", 0, 0.5, 0.2492], ["Ga", "1b", 0, 0, 0.5], ["Ga", "1c", 0.5, 0.5, 0]], "relaxed_in": "r²SCAN", "starting_structure": "a calculated one from the Open Quantum Materials Database"}, "ground_state": {"method": "r²SCAN", "program": "dft", "energy_above_hull_meV_per_atom": 10, "magnetic_order": "ferromagnetic"}, "notes_on_the_results": {"notes": ["With 2% less and more volume (steps of 0.02 in ln V), and the shape and atoms relaxed, in the same magnetic order, the pressure changes by +4.49 and −4.06 GPa, which is a bulk modulus of 214 GPa. Each 1% of volume changes a by 0.34% and c by 0.31%.", "The integral of the spin density's size, which is 0.74 μB per atom, changes by −0.98% when squeezed and by +1.08% when stretched, so d ln m/d ln V is 0.52. The net moment changes by −0.029 and +0.034 μB per formula unit."]}, "run_times": {"this_property": ["r²SCAN relaxation in a fixed cell, 5 runs (8 atoms, 810 k-points, spin-polarised): from 10 s (1 step) to 28 s (3 steps) on 16 vCPUs (Intel Xeon), summing to 91 s."]}}